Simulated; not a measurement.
{"formula": "TlSeS", "space_group": "C2", "property": "orbital make-up of the electronic states", "method": {"name": "r²SCAN+rVV10, with Löwdin's projections of the states", "program": "our DFT code", "known_error": "In our tests on 61 crystals, our DFT code and VASP agreed within 0.05 eV on a centre and 1 point on a share nine times in ten, but another choice of orbitals often changes a share by 10 to 60% of itself, and typically moves a centre by 0.1 eV, or by 0.3 for an early metal's d and 0.7 for a metal's p."}, "notes": ["Our DFT code projects the states on free atoms' orbitals, made orthogonal by Löwdin's method, and our own script averages over energy, so counts and shares are approximate.", "A shell's centre is the mean energy of the middle 80% of its filled states, over all its element's atoms, and its marks are the means around their 10% and 90% points. Its count includes its share of the bonds, so a formally empty shell has one too.", "Energies are from the valence-band top, and states are counted down to −17 eV. A shell may have gaps between its marks, so its centre is a mean and needn't be a level. Weight in a distant band can pull a mark far out, and the centre too.", "The shares of the highest filled and the lowest empty state are means over any states that are degenerate with them. Those within 0.3 eV can differ, since a flatter band nearby can outweigh that state.", "The rest of the states lies in shells that aren't named, such as most elements' outer s, or in no orbital, as between the atoms.", "These states are calculated without spin–orbit coupling, which would split Se 4p and Tl 6p.", "The remaining notes are on the crystal's structure and ground state.", "Without spin–orbit coupling, a narrow gap in r²SCAN+rVV10 of a compound of Sb, Te, Hg or Tl can be too wide as well as too narrow.", "With spin–orbit coupling a gap in r²SCAN+rVV10 is usually too narrow, so it needn't be nearer the real one than the gap without."], "values": {"filled_shells": {"Tl 6s": {"electrons_per_atom": 1.8, "centre_eV": -4.87, "lower_mark_eV": -6.7, "upper_mark_eV": -1.4}, "Tl 6p": {"electrons_per_atom": 1.0, "centre_eV": null, "lower_mark_eV": null, "upper_mark_eV": -1.0}, "Se 4p": {"electrons_per_atom": 4.2, "centre_eV": -2.44, "lower_mark_eV": -6.5, "upper_mark_eV": -0.6}, "S 3p": {"electrons_per_atom": 4.2, "centre_eV": -4.23, "lower_mark_eV": -9.5, "upper_mark_eV": -1.0}}, "shares_within_0.3_eV_of_the_valence_band_top_percent": {"Se 4p": 54, "S 3p": 28, "Tl 6s": 12, "Tl 6p": 4, "the rest": 3}, "shares_within_0.3_eV_of_the_conduction_band_bottom_percent": {"Tl 6p": 32, "S 3p": 30, "Se 4p": 17, "Tl 6s": 1, "the rest": 20}, "shares_of_the_highest_filled_state_percent": {"Se 4p": 67, "Tl 6s": 24, "S 3p": 5, "Tl 6p": 2, "the rest": 1}, "shares_of_the_lowest_empty_state_percent": {"Tl 6p": 44, "Se 4p": 19, "S 3p": 15, "Tl 6s": 1, "the rest": 21}}, "structure": {"cell": {"a": 9.474, "b": 7.716, "c": 5.224, "beta": 122.55}, "sites": [["Tl", "4c", 0.1347, 0, 0.3782], ["Se", "4c", 0.225, 0.2662, 0.9758], ["S", "4c", 0.0319, 0.4798, 0.8396]], "relaxed_in": "r²SCAN+rVV10", "starting_structure": "a calculated one from the Alexandria database"}, "ground_state": {"method": "r²SCAN+rVV10", "program": "our DFT code", "energy_above_hull_meV_per_atom": 40, "magnetic_order": "none"}, "notes_on_the_results": {"notes": ["Part of Tl 6p lies far down, among the s bands, which pull its lower mark down to −13.6 eV, and can pull its centre too, which comes out at −4.39 eV, so neither is given as a value."]}, "run_times": {"this_property": ["Our DFT code, r²SCAN+rVV10 single point with density of states (6 atoms, 150 k-points, 1,300-point k-mesh for the density of states): 43 s on 16 vCPUs (Intel Xeon)."]}}